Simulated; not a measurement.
{"formula": "Mn2PtAl", "space_group": "I-4m2", "property": "orbital make-up of the electronic states", "method": {"name": "r²SCAN, with Löwdin's projections of the states", "program": "our DFT code", "known_error": "In our tests on 61 crystals, our DFT code and VASP agreed within 0.05 eV on a centre and 1 point on a share nine times in ten, but another choice of orbitals often changes a share by 10 to 60% of itself, and typically moves a centre by 0.1 eV, or by 0.3 for an early metal's d and 0.7 for a metal's p."}, "notes": ["Our DFT code projects the states on free atoms' orbitals, made orthogonal by Löwdin's method, and our own script averages over energy, so counts and shares are approximate.", "A shell's centre is the mean energy of the middle 80% of its filled states, over all its element's atoms, and its marks are the means around their 10% and 90% points. Its count includes its share of the bonds, so a formally empty shell has one too.", "Energies are from the Fermi level, and states are counted down to −12 eV, or −17 for Al 3p. A shell may have gaps between its marks, so its centre is a mean and needn't be a level. Weight in a distant band can pull a mark far out, and the centre too.", "Densities of states are of both spins, and are converged to about 5%, except beside narrow peaks and in dips. Those at the Fermi level are averaged over about 0.1 eV, so beside a steep edge they take in its tail.", "The rest of the states lies in shells that aren't named, such as most elements' outer s, or in no orbital, as between the atoms. Most metals' empty p shells aren't projected on, so their neighbours' counts and shares take in part of that weight.", "These states are calculated without spin–orbit coupling, which would split Pt 5d.", "The remaining notes are on the crystal's structure and ground state.", "r²SCAN can give a metal moments that are too large, or that the real one lacks, and can choose the wrong order.", "r²SCAN's large moments on Mn made several metals' volumes over 5% too large in our tests."], "caution": "The crystal's structure or ground state is in some doubt; see the notes after the results.", "values": {"filled_shells": {"Mn 3d": {"electrons_per_atom": 5.6, "centre_eV": -3.45, "lower_mark_eV": -5.4, "upper_mark_eV": -1.5}, "Pt 5d": {"electrons_per_atom": 9.0, "centre_eV": -4.45, "lower_mark_eV": -6.0, "upper_mark_eV": -2.4}, "Al 3p": {"electrons_per_atom": 2.7, "centre_eV": -4.08, "lower_mark_eV": -7.2, "upper_mark_eV": -1.0}}, "states_at_the_fermi_level_per_eV_per_atom": 0.44, "mean_states_per_eV_per_atom_in_ranges_from_the_fermi_level": {"−1.5 to 0 eV": 0.38, "−0.3 to 0 eV": 0.3, "0 to 0.3 eV": 0.6, "0 to 1.5 eV": 0.85}, "shares_at_the_fermi_level_percent": {"Mn 3d": 62, "Al 3p": 15, "Pt 5d": 9, "the rest": 14}, "states_at_the_fermi_level_per_eV_per_atom_of_its_element": {"Mn 3d": 0.55, "Pt 5d": 0.16, "Al 3p": 0.26}}, "structure": {"cell": {"a": 3.959, "c": 7.319}, "sites": [["Mn", "2a", 0, 0, 0], ["Mn", "2c", 0, 0.5, 0.25], ["Pt", "2b", 0, 0, 0.5], ["Al", "2d", 0, 0.5, 0.75]], "relaxed_in": "r²SCAN", "starting_structure": "a calculated one from the Alexandria database"}, "ground_state": {"method": "r²SCAN", "program": "our DFT code", "energy_above_hull_meV_per_atom": 4, "magnetic_order": "antiferromagnetic"}, "notes_on_the_results": {"notes": ["Within 1.5 eV of the Fermi level the density of states, per eV and atom and averaged over about 0.1 eV, is highest (1.27) at the upper end of that range. Within 1.5 eV of the Fermi level it is lowest (0.28) at −0.20 eV.", "The remaining notes are on the crystal's structure and ground state.", "In its magnetic order, a distortion strains the crystal by up to 1.2% and shifts atoms by up to 0.04 Å, which is averaged out in the structure that is given."]}, "run_times": {"this_property": ["Our DFT code, r²SCAN single point with density of states (8 atoms, 10×10×10 k-mesh, 19×19×19 k-mesh for the density of states, spin-polarised): 2.3 min on 16 vCPUs (AMD EPYC)."]}}